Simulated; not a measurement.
{"series": "Core levels after adsorption of ZrCl4 on hydroxylated Al₂O₃", "what_changes": "its form and face", "about": "These values are gathered from the members' own records, and the series may have further members that aren't given here. A pair of members is compared in the methods that have both. The methods disagree on it if two put it in opposite orders, each by more than any stated margin, and it's otherwise too close to tell if one is within that margin. Signs are counted likewise. A percentage is null where the mean size is within the margin. Agreement between methods doesn't show that they're right.", "quantities": [{"quantity": "Zr 3d5/2 binding energy from the clean face's vacuum level, in eV", "methods_and_checks": ["Plane-wave PAW DFT in VASP 6.6.1, as the difference of total energies with and without a core hole, corrected on a surface for the hole's periodic images. Each functional takes the same structure, which r²SCAN+rVV10 in our DFT code relaxed, mostly from a learned potential's proposal. Each element's binding energies are tied to one measured line, so the functionals' agreement on their size shows little, and it's their changes between members that test them. The runs have a frozen core, and on our test molecules r²SCAN's 2p shifts of Al, Si, P and S were on average 6 to 7% larger than all-electron PySCF's, by up to 0.6 eV, and some metals' were off by as large a share or more. A small shift whose initial- and final-state parts nearly cancel can be off by a larger one. A member with unlike atoms of an element gives the sort that its note names. Unless the quantity names an element, that atom can be of another element from one member to the next, as the one that binds comes first. Outside metals each face has its own zero, its vacuum level, so a change of binding energy between faces includes that of their potentials, and spectra wouldn't show it as it stands. Members can differ in their site and coverage, and their own records have the known errors."], "members": [{"member": "hydroxylated α-Al₂O₃(0001), with 15.3 bridging OH per nm²", "note": "3d5/2 of Zr in ZrCl4, bonded to 4 Cl, and to 3 O of the surface; its sort is unchecked against measurements", "r²SCAN": 186.49, "HSE06": 186.49, "PBEsol": 186.06}, {"member": "amorphous Al₂O₃ with 7.2 OH per nm²", "note": "3d5/2 of Zr in ZrCl4, bonded to 4 Cl, and to 3 O of the surface; its sort is unchecked against measurements", "r²SCAN": 187.45, "HSE06": 187.49, "PBEsol": 186.99}], "agreement": {"margin": 0.1, "all methods": {"on_each_member's_sign": {"agree": 2, "disagree": 0}, "on_each_pair's_order": {"agree": 1, "disagree": 0}}, "HSE06 against r²SCAN": {"on_each_member's_sign": {"agree": 2, "disagree": 0}, "on_each_pair's_order": {"agree": 1, "disagree": 0}, "mean_difference": 0.02, "mean_absolute_difference_as_percent_of_the_mean_size": 0.0, "mean_absolute_difference_in_changes_between_members_as_percent_of_their_mean_size": 4.2}, "PBEsol against r²SCAN": {"on_each_member's_sign": {"agree": 2, "disagree": 0}, "on_each_pair's_order": {"agree": 1, "disagree": 0}, "mean_difference": -0.445, "mean_absolute_difference_as_percent_of_the_mean_size": 0.2, "mean_absolute_difference_in_changes_between_members_as_percent_of_their_mean_size": 3.1}}}, {"quantity": "shift from free ZrCl4's Zr bonded to 4 Cl, in eV", "methods_and_checks": ["Plane-wave PAW DFT in VASP 6.6.1, as the difference of total energies with and without a core hole, corrected on a surface for the hole's periodic images. Each functional takes the same structure, which r²SCAN+rVV10 in our DFT code relaxed, mostly from a learned potential's proposal. Each element's binding energies are tied to one measured line, so the functionals' agreement on their size shows little, and it's their changes between members that test them. The runs have a frozen core, and on our test molecules r²SCAN's 2p shifts of Al, Si, P and S were on average 6 to 7% larger than all-electron PySCF's, by up to 0.6 eV, and some metals' were off by as large a share or more. A small shift whose initial- and final-state parts nearly cancel can be off by a larger one. A member with unlike atoms of an element gives the sort that its note names. Unless the quantity names an element, that atom can be of another element from one member to the next, as the one that binds comes first. Outside metals each face has its own zero, its vacuum level, so a change of binding energy between faces includes that of their potentials, and spectra wouldn't show it as it stands. Members can differ in their site and coverage, and their own records have the known errors."], "members": [{"member": "hydroxylated α-Al₂O₃(0001), with 15.3 bridging OH per nm²", "note": "3d5/2 of Zr in ZrCl4, bonded to 4 Cl, and to 3 O of the surface; counted from free ZrCl4's Zr bonded to 4 Cl; its sort is unchecked against measurements", "r²SCAN": -2.86, "HSE06": -2.86, "PBEsol": -2.9}, {"member": "amorphous Al₂O₃ with 7.2 OH per nm²", "note": "3d5/2 of Zr in ZrCl4, bonded to 4 Cl, and to 3 O of the surface; counted from free ZrCl4's Zr bonded to 4 Cl; its sort is unchecked against measurements", "r²SCAN": -1.9, "HSE06": -1.86, "PBEsol": -1.96}], "agreement": {"margin": 0.1, "all methods": {"on_each_member's_sign": {"agree": 2, "disagree": 0}, "on_each_pair's_order": {"agree": 1, "disagree": 0}}, "HSE06 against r²SCAN": {"on_each_member's_sign": {"agree": 2, "disagree": 0}, "on_each_pair's_order": {"agree": 1, "disagree": 0}, "mean_difference": 0.02, "mean_absolute_difference_as_percent_of_the_mean_size": 0.8, "mean_absolute_difference_in_changes_between_members_as_percent_of_their_mean_size": 4.2}, "PBEsol against r²SCAN": {"on_each_member's_sign": {"agree": 2, "disagree": 0}, "on_each_pair's_order": {"agree": 1, "disagree": 0}, "mean_difference": -0.05, "mean_absolute_difference_as_percent_of_the_mean_size": 2.1, "mean_absolute_difference_in_changes_between_members_as_percent_of_their_mean_size": 2.1}}}, {"quantity": "Cl 2p3/2 binding energy from the clean face's vacuum level, in eV", "methods_and_checks": ["Plane-wave PAW DFT in VASP 6.6.1, as the difference of total energies with and without a core hole, corrected on a surface for the hole's periodic images. Each functional takes the same structure, which r²SCAN+rVV10 in our DFT code relaxed, mostly from a learned potential's proposal. Each element's binding energies are tied to one measured line, so the functionals' agreement on their size shows little, and it's their changes between members that test them. The runs have a frozen core, and on our test molecules r²SCAN's 2p shifts of Al, Si, P and S were on average 6 to 7% larger than all-electron PySCF's, by up to 0.6 eV, and some metals' were off by as large a share or more. A small shift whose initial- and final-state parts nearly cancel can be off by a larger one. A member with unlike atoms of an element gives the sort that its note names. Unless the quantity names an element, that atom can be of another element from one member to the next, as the one that binds comes first. Outside metals each face has its own zero, its vacuum level, so a change of binding energy between faces includes that of their potentials, and spectra wouldn't show it as it stands. Members can differ in their site and coverage, and their own records have the known errors."], "members": [{"member": "hydroxylated α-Al₂O₃(0001), with 15.3 bridging OH per nm²", "note": "2p3/2 of Cl in ZrCl4, bonded to Zr; its sort is unchecked against measurements", "r²SCAN": 202.09, "HSE06": 202.07, "PBEsol": 202.16}, {"member": "amorphous Al₂O₃ with 7.2 OH per nm²", "note": "2p3/2 of Cl in ZrCl4, bonded to Zr, and to Al of the surface; its sort is unchecked against measurements", "r²SCAN": 203.65, "HSE06": 203.67, "PBEsol": 203.65}], "agreement": {"margin": 0.1, "all methods": {"on_each_member's_sign": {"agree": 2, "disagree": 0}, "on_each_pair's_order": {"agree": 1, "disagree": 0}}, "HSE06 against r²SCAN": {"on_each_member's_sign": {"agree": 2, "disagree": 0}, "on_each_pair's_order": {"agree": 1, "disagree": 0}, "mean_difference": 0.0, "mean_absolute_difference_as_percent_of_the_mean_size": 0.0, "mean_absolute_difference_in_changes_between_members_as_percent_of_their_mean_size": 2.6}, "PBEsol against r²SCAN": {"on_each_member's_sign": {"agree": 2, "disagree": 0}, "on_each_pair's_order": {"agree": 1, "disagree": 0}, "mean_difference": 0.035, "mean_absolute_difference_as_percent_of_the_mean_size": 0.0, "mean_absolute_difference_in_changes_between_members_as_percent_of_their_mean_size": 4.5}}}, {"quantity": "shift from free ZrCl4's Cl bonded to Zr, in eV", "methods_and_checks": ["Plane-wave PAW DFT in VASP 6.6.1, as the difference of total energies with and without a core hole, corrected on a surface for the hole's periodic images. Each functional takes the same structure, which r²SCAN+rVV10 in our DFT code relaxed, mostly from a learned potential's proposal. Each element's binding energies are tied to one measured line, so the functionals' agreement on their size shows little, and it's their changes between members that test them. The runs have a frozen core, and on our test molecules r²SCAN's 2p shifts of Al, Si, P and S were on average 6 to 7% larger than all-electron PySCF's, by up to 0.6 eV, and some metals' were off by as large a share or more. A small shift whose initial- and final-state parts nearly cancel can be off by a larger one. A member with unlike atoms of an element gives the sort that its note names. Unless the quantity names an element, that atom can be of another element from one member to the next, as the one that binds comes first. Outside metals each face has its own zero, its vacuum level, so a change of binding energy between faces includes that of their potentials, and spectra wouldn't show it as it stands. Members can differ in their site and coverage, and their own records have the known errors."], "members": [{"member": "hydroxylated α-Al₂O₃(0001), with 15.3 bridging OH per nm²", "note": "2p3/2 of Cl in ZrCl4, bonded to Zr; counted from free ZrCl4's Cl bonded to Zr; its sort is unchecked against measurements", "r²SCAN": -3.91, "HSE06": -3.96, "PBEsol": -3.84}, {"member": "amorphous Al₂O₃ with 7.2 OH per nm²", "note": "2p3/2 of Cl in ZrCl4, bonded to Zr, and to Al of the surface; counted from free ZrCl4's Cl bonded to Zr; its sort is unchecked against measurements", "r²SCAN": -2.35, "HSE06": -2.36, "PBEsol": -2.36}], "agreement": {"margin": 0.1, "all methods": {"on_each_member's_sign": {"agree": 2, "disagree": 0}, "on_each_pair's_order": {"agree": 1, "disagree": 0}}, "HSE06 against r²SCAN": {"on_each_member's_sign": {"agree": 2, "disagree": 0}, "on_each_pair's_order": {"agree": 1, "disagree": 0}, "mean_difference": -0.03, "mean_absolute_difference_as_percent_of_the_mean_size": 1.0, "mean_absolute_difference_in_changes_between_members_as_percent_of_their_mean_size": 2.6}, "PBEsol against r²SCAN": {"on_each_member's_sign": {"agree": 2, "disagree": 0}, "on_each_pair's_order": {"agree": 1, "disagree": 0}, "mean_difference": 0.03, "mean_absolute_difference_as_percent_of_the_mean_size": 1.3, "mean_absolute_difference_in_changes_between_members_as_percent_of_their_mean_size": 5.1}}}, {"quantity": "shift from the substrate's own line, of a surface atom that the species has changed, in eV", "methods_and_checks": ["Plane-wave PAW DFT in VASP 6.6.1, as the difference of total energies with and without a core hole, corrected on a surface for the hole's periodic images. Each functional takes the same structure, which r²SCAN+rVV10 in our DFT code relaxed, mostly from a learned potential's proposal. Each element's binding energies are tied to one measured line, so the functionals' agreement on their size shows little, and it's their changes between members that test them. The runs have a frozen core, and on our test molecules r²SCAN's 2p shifts of Al, Si, P and S were on average 6 to 7% larger than all-electron PySCF's, by up to 0.6 eV, and some metals' were off by as large a share or more. A small shift whose initial- and final-state parts nearly cancel can be off by a larger one. A member with unlike atoms of an element gives the sort that its note names. Unless the quantity names an element, that atom can be of another element from one member to the next, as the one that binds comes first. Outside metals each face has its own zero, its vacuum level, so a change of binding energy between faces includes that of their potentials, and spectra wouldn't show it as it stands. Members can differ in their site and coverage, and their own records have the known errors."], "members": [{"member": "hydroxylated α-Al₂O₃(0001), with 15.3 bridging OH per nm²", "note": "1s of surface O bonded to H and 2 Al, and to Zr of the species; its sort is unchecked against measurements", "r²SCAN": 1.84, "HSE06": 1.88, "PBEsol": 1.71}, {"member": "amorphous Al₂O₃ with 7.2 OH per nm²", "note": "1s of surface O bonded to H and 2 Al, and to Zr of the species; its sort is unchecked against measurements", "r²SCAN": 1.28, "HSE06": 1.32, "PBEsol": 1.22}], "agreement": {"margin": 0.1, "all methods": {"on_each_member's_sign": {"agree": 2, "disagree": 0}, "on_each_pair's_order": {"agree": 1, "disagree": 0}}, "HSE06 against r²SCAN": {"on_each_member's_sign": {"agree": 2, "disagree": 0}, "on_each_pair's_order": {"agree": 1, "disagree": 0}, "mean_difference": 0.04, "mean_absolute_difference_as_percent_of_the_mean_size": 2.6, "mean_absolute_difference_in_changes_between_members_as_percent_of_their_mean_size": 0.0}, "PBEsol against r²SCAN": {"on_each_member's_sign": {"agree": 2, "disagree": 0}, "on_each_pair's_order": {"agree": 1, "disagree": 0}, "mean_difference": -0.095, "mean_absolute_difference_as_percent_of_the_mean_size": 6.1, "mean_absolute_difference_in_changes_between_members_as_percent_of_their_mean_size": 12.5}}}]}